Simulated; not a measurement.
{"formula": "Sc2(CN2)3", "space_group": "R-3c", "property": "point defect", "of": {"defect": "interstitial Cu"}, "method": {"name": "HSE06 supercell at one k-point, with the atoms held where r²SCAN left them after a search in PBEsol, and corrected for its size", "program": "VASP 6.6.1, with our DFT code for the band gap and the permittivities, and pydefect 0.10.1 for the correction", "known_error": "Twelve levels of V to Ni in five semiconductors, none an oxide or halide, lay 0.2 eV too near the valence band on average and up to 0.75."}, "notes": ["Charges from +3 to −3 were calculated, in a supercell of 66 atoms whose images lie 10.2 Å apart. There, at one mean-value k-point, away from Γ, VASP relaxed 15 defect structures with PBEsol, and then, with r²SCAN, the best at each charge that the defect held. A relaxation stops, often at its first step in the second functional, once it is predicted to gain under 4 meV more in the first or 8 meV in the second, and that gain is counted. One that runs out of steps may have up to 50 meV left. The size correction (after Kumagai and Oba) uses a static permittivity of 7.6 to 18.4 by axis.", "Each charge's spin was chosen at a k-point that splits degenerate levels, and in PBEsol unless another came close there, so a higher one may be the true one. Only its likeliest places were calculated, so a lower one may have been missed. Only the nearest neighbours are listed, so longer bonds may be left out.", "The remaining notes are on the crystal's structure and ground state.", "The gap in r²SCAN is typically 20 to 30% too narrow, by our tests."], "caution": "Some of these results are doubtful; see the notes after them.", "values": {"host_band_gap_eV": 4.67, "stable_charges": [2, 1, -1, -2], "transition_levels": [{"charges": "+2/+1", "above_valence_band_eV": 1.02, "below_conduction_band_eV": 3.65}, {"charges": "+1/-1", "above_valence_band_eV": 4.09, "below_conduction_band_eV": 0.58}, {"charges": "-1/-2", "above_valence_band_eV": 4.52, "below_conduction_band_eV": 0.15}]}, "structure": {"cell": {"a": 5.958, "c": 28.96}, "sites": [["Sc", "12c", 0, 0, 0.1649], ["C", "18e", 0.3026, 0, 0.25], ["N", "36f", 0.0011, 0.4021, 0.957]], "relaxed_in": "r²SCAN", "starting_structure": "a calculated one from the Materials Project"}, "ground_state": {"method": "r²SCAN", "program": "our DFT code", "energy_above_hull_meV_per_atom": 0, "magnetic_order": "none"}, "notes_on_the_results": {"notes": ["VASP then ran HSE06 on six of the defect's structures and on the perfect cell, with the atoms held. Those are the states that were stable in r²SCAN or might become so, with any other spin that lay lowest in PBEsol but that neither of the two could hold, and the hybrid hasn't tested any other charge. The valence-band top is the perfect cell's highest level, moved by r²SCAN's step from its k-point to the true top, and the gap of 4.7 eV is HSE06's by our DFT code.", "As the Fermi level rises through the gap, the defect's charge goes from +2 to +1, then −1, then −2. (+2/+1) lies 1.02 eV above the valence-band top and 3.65 eV below the conduction-band bottom. (+1/−1) lies 4.09 eV above the valence-band top and 0.58 eV below the conduction-band bottom. It takes more than one electron at once (negative U), and there the charge 0 lies 0.18 eV higher. (−1/−2) lies 4.52 eV above the valence-band top and 0.15 eV below the conduction-band bottom.", "Counting from the valence-band top, the study from r²SCAN's energies, in the same gap, has (+2/+1) at 1.08 eV; (+1/−1) at 3.76 eV; (−1/−2) at 4.36 eV.", "At a charge of +1, it has 3 N at 2.02 to 2.08 Å. At a charge of +2, with one unpaired electron and 70% of the atoms' spin on one Cu, it has 4 N at 2.14 to 2.17 Å. At a charge of −1, it has 3 C at 2.00 to 2.08 Å and 3 N at 2.19 to 2.23 Å. At a charge of −2, with one unpaired electron and 49% of the atoms' spin on one Cu and two C, it has 3 C at 1.95 to 2.17 Å and 2 N at 2.16 to 2.33 Å.", "Where Cu has a partly filled d or f shell, its levels are less sure, since its structures and spins come from semilocal functionals, and a hybrid too can misplace such a shell. That near the conduction-band bottom, and at so high a charge, (−1/−2) may not lie in the gap at all, given the error of the correction for the cell's size.", "In the study in r²SCAN, the last electron at a charge of −2 is bound hardly more deeply, if at all, than one that traps itself in the perfect crystal, which gains 0.16 eV with its self-interaction avoided. So it may belong or pass to the host, and that charge may not be stable. HSE06 often makes so wide a gap too narrow, by a few tenths of an eV or, in the widest, by over 2 eV, so levels may lie further from one edge or both than is given, and one just inside the true gap may be missed."]}, "run_times": {"this_property": ["Our DFT code, r²SCAN single point (22 atoms, 32 k-points): 6 s on 4 vCPUs (AMD EPYC 9R45).", "Our DFT code, HSE06 single point with band energies (22 atoms, 25 k-points, bands at 6 k-points): 93 s on 16 vCPUs (AMD EPYC).", "Our DFT code, r²SCAN single point with band energies (22 atoms, 64 k-points, bands at 4 k-points): 9 s on 4 vCPUs (AMD EPYC).", "Our DFT code, r²SCAN DFPT Γ-point phonons, permittivity and Born charges with their ground state (22 atoms, 32 k-points, further k-points of its own for the field's response): 82 s on 4 vCPUs (Intel Xeon 6975P-C).", "pydefect, finite-size charge corrections, 23 runs: 2 to 4 s each on 4 vCPUs (AMD EPYC), summing to 65 s.", "Its runs, timed or not, include those on the perfect crystal, and the semilocal search for the defect's structures."]}}